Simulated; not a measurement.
{"formula": "Cs3RbCl4", "space_group": "Cmmm", "property": "lattice thermal conductivity", "of": {"temperature_K": 600}, "method": {"name": "the phonons' Boltzmann equation with three-phonon, four-phonon and isotope scattering, and wave-like tunnelling between branches, on forces from r²SCAN+rVV10", "program": "The DFT code, phono3py 4.13 and FourPhonon 1.3, with our own scripts for the force constants", "known_error": "In our tests near 300 K, some in PBEsol, crystals that were too anharmonic for this method or had imaginary modes came out at 0.3 to 4 times the measured value."}, "notes": ["Cs and Rb are ordered here on sites with like surroundings, over which a real sample may mix them at random. The conductivity is the ordered model's. Scattering by disorder is left out, so the disordered alloy's may be several times lower, above all where it mixes unlike masses.", "An element's sites are numbered in the order in which the structure lists them.", "Wavevectors q are in the reciprocal axes of the conventional cell. After ≡ comes the shortest equivalent one.", "The remaining notes are on the crystal's structure and ground state.", "The gap of a halide in r²SCAN+rVV10 is typically 25 to 35% too narrow, by our tests."], "caution": "Some of these results are doubtful; see the notes after them.", "structure": {"cell": {"a": 9.681, "b": 13.668, "c": 4.825}, "sites": [["Cs", "2a", 0, 0, 0], ["Cs", "4f", 0.25, 0.25, 0.5], ["Rb", "2b", 0.5, 0, 0], ["Cl", "4h", 0.2608, 0, 0.5], ["Cl", "4i", 0, 0.2558, 0]], "relaxed_in": "r²SCAN+rVV10", "starting_structure": "a calculated one from the Alexandria database"}, "values": {"conductivity_W_per_m_K": null}, "ground_state": {"method": "r²SCAN+rVV10", "program": "dft", "energy_above_hull_meV_per_atom": 36, "magnetic_order": "none"}, "notes_on_the_results": {"notes": ["The conductivity isn't settled, since in displacements as large as thermal motion's at 600 K the cubic forces are 50.2% of the harmonic ones, and we trust force constants of the lattice at rest only up to 30%. The fitted force constants give no imaginary phonon.", "Its phonons' widths are on average 23.5% of their frequencies, counting none as over 100%, where we trust this perturbation theory only up to 8%. Without four-phonon scattering, whose calculated rates are unsure once they are so high, the mean width would be 7.0%. The solution itself came to 0.66 W/(m K), as a mean over directions. That and the figures below may be far off, and count as no values. In our tests, crystals that were too anharmonic mostly came out at 0.4 to 0.9 times their measured conductivities, but CuI at 4 times. The force constants were fitted to the forces in 140 randomly displaced supercells, with Born charges found by perturbation theory with r²SCAN.", "By direction, the solution came to 0.68 W/(m K) along a, 0.61 along b and 0.70 along c.", "The heat capacity is 1.03 MJ/(m³ K). In displacements as large as classical thermal motion's, the cubic forces are 50% of the harmonic ones. The strongest bonds set that figure, which says little of a loosely held atom. Over all the modes, most of which carry little heat, the phonons' widths are on average 23.5% of their frequencies, and would be 7.0% without four-phonon scattering. Four-phonon collisions make 32% of the scattering of those that carry the heat.", "Half of the heat is carried by phonons below 31 cm⁻¹, and nine tenths below 51, in a spectrum that reaches 165 and whose widest gap runs from 85 to 96. Half is carried by free paths of over 4.8 nm, in modes that hold 4.6% of the heat capacity. Half is carried by phonons that are faster than 1.7 km/s, and half by those that live longer than 2.5 ps. These medians follow whichever modes still carry the heat, so more scattering can raise them.", "By frequency, in steps of 10 cm⁻¹ from zero, the shares of the heat are 6, 18, 22, 29, 13, 4 and 4%, with 3% above 70. By branch, counted from the lowest at each wavevector, the first 6 carry 26, 23, 18, 12, 7 and 3%, and the other 18 together 11%.", "These are the 8 modes with the largest shares of the heat on this mesh of 1,530 wavevectors, each with its number of equivalent wavevectors, its frequency, speed and lifetime, and their joint share: branch 1 at q = (1/9, 1/5, 1/17), ×8, 7 cm⁻¹, 0.99 km/s, 48 ps, 0.9%; branch 3 at q = (1/9, 0, 0), ×2, 11 cm⁻¹, 2.8 km/s, 19 ps, 0.8%; branch 1 at q = (2/9, 1/5, 1/17), ×8, 13 cm⁻¹, 2.4 km/s, 8.0 ps, 0.7%; branch 2 at q = (0, 1/5, 0), ×2, 5 cm⁻¹, 0.95 km/s, 110 ps, 0.7%; branch 3 at q = (0, 0, 1/17), ×2, 11 cm⁻¹, 2.8 km/s, 16 ps, 0.7%; branch 1 at q = (1/9, 0, 0), ×2, 4 cm⁻¹, 0.96 km/s, 130 ps, 0.6%; branch 1 at q = (0, 1/5, 0), ×2, 5 cm⁻¹, 0.93 km/s, 100 ps, 0.6%; branch 3 at q = (1/9, 1/5, 1/17), ×8, 21 cm⁻¹, 2.9 km/s, 3.8 ps, 0.6%. The modes nearest Γ also stand for the longer waves that the mesh misses, so their shares, and those of the lowest frequencies, depend on the mesh. The four-phonon rates are sampled at random, so the lifetime and share of a mode that is scattered mostly that way can be far off.", "It would be 46% higher without four-phonon scattering, the same with one isotope of each element, and the same by relaxation times, which treat every collision as resisting the flow. Tunnelling between modes gives 23% of it, or 0.15 W/(m K), which is left out of the shares of the heat above. Our own correction for the longest sound waves, which phono3py's mesh samples poorly, gives 3% of the conductivity. In grains of 100 nm, whose walls scatter every phonon, it is 0.62 W/(m K), or 94% as much. That includes 0.15 W/(m K) of tunnelling, which was calculated again with the walls' scattering added to the modes' widths. Of the heat in those grains, tunnelling aside, half is carried below 32 cm⁻¹ and nine tenths below 52, and the lowest three branches carry 65%. With tunnelling, the conductivity within such a grain is 0.64 W/(m K) along a, 0.57 along b and 0.66 along c. Tunnelling isn't calculated again for the mean values without four-phonon scattering and with one isotope of each element, but is held at 0.15 W/(m K).", "By the fitted force constants, the lowest optical mode at Γ is 26 cm⁻¹, with 65% of its kinetic energy on Cs (37% on Cs2 and 28% on Cs1), 23% on Cl (14% on Cl1) and 12% on Rb; and the lowest mode of the waves that double the cell, at the zone-boundary point q = (1, 0, 0) ≡ (0, 1, 0), is 19 cm⁻¹, moving the atoms mostly along a, with 80% of its kinetic energy on Cs (80% on Cs2) and 20% on Cl (20% on Cl2). Under 40 cm⁻¹ the fit can be off by tens of cm⁻¹, and can hide a weak instability. A mode can be low because its atoms are heavy, so these shares needn't show which atom is held most loosely.", "At 600 K its phonons are strongly damped. Heat then also shifts their frequencies, which is left out, and can change the value by a third or more.", "A separate calculation of its harmonic spectrum, by frozen waves, found no imaginary mode at its own wavevectors."]}, "run_times": {"this_property": ["Drawing of randomly displaced supercells: 1 s on 4 vCPUs (AMD EPYC).", "r²SCAN+rVV10 single point, 92 runs: from 13 s (24 atoms, 4 k-points) to 30 s (32 atoms, 4 k-points) on 4 vCPUs (Intel Xeon), summing to 33 min.", "r²SCAN+rVV10 single point, 52 runs: from 5 s (40 atoms, 3 k-points) to 27 s (40 atoms, 6 k-points) on 16 vCPUs, summing to 11 min.", "r²SCAN DFPT permittivity and Born charges with their ground state (8 atoms, 32 k-points, further k-points of its own for the field's response): 24 s on 16 vCPUs (Intel Xeon).", "phono3py and FourPhonon, phonon Boltzmann transport with three-phonon scattering and randomly sampled four-phonon processes, after a fit of force constants to given forces (8 atoms, 1,530 three-phonon q-points): 3.7 min on 16 vCPUs (Intel Xeon).", "Together these used 6.2 vCPU-hours."]}}